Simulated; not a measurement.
{"formula": "BaCuTe2O7", "space_group": "Ama2", "property": "relaxed structure and formation energy", "method": {"name": "r²SCAN", "program": "our DFT code", "known_error": "On oxides and halides in our tests, it missed measured formation enthalpies by 0.07 eV per atom and volumes by 1% on average. Its competing phases and elements may have used any of our builds. Put on one zero, their energies agreed within 0.13 meV per atom in nine of ten, but about one magnetic run in fifty ended in another state."}, "notes": ["A learned potential took the relaxation's first steps, and DFT finished it. No distortion of lower symmetry was looked for, except any that an order of spins or orbitals brings, so the crystal may be unstable against one.", "The values with spin–orbit coupling rest on a further run, with no atom moved and the spins started along c. All the others leave it out. In our tests on six compounds, our DFT code and VASP differed by 0.01 eV per atom on average in the coupling's effect on the formation energy.", "The hull is built from a list of measured and predicted phases of these elements, in the same method. Most of those were relaxed by a learned potential and then loosely by DFT, which in a few left the potential's cell as it was.", "In our tests the cohesive energies of 22 transition metals missed by 0.4 eV per atom on average, and a compound carries its elements' errors in proportion.", "A label such as Te1 counts that element's sites, in the structure's order.", "The formation energy is relative to bcc Ba, fcc Cu, trigonal Te and O₂ molecules.", "Our list of phases has no other structure of this formula, so none was compared.", "r²SCAN binds monovalent Cu in oxides too weakly against divalent Cu and the metal, by about 0.1 eV for each Cu atom in our test against measurement. So it makes Cu₂O unstable against CuO and Cu, though the real one is stable.", "Its gap is called direct or indirect in the zone of the magnetic cell, which is twice as large as the crystal's primitive cell and folds its bands.", "r²SCAN can choose the wrong magnetic order, or give one to a crystal that really has none."], "caution": "Some of these results are doubtful; see the notes after them.", "structure": {"cell": {"a": 5.492, "b": 15.6, "c": 7.226}, "sites": [["Ba", "4b", 0.25, 0.2094, 0], ["Cu", "4b", 0.25, 0.1317, 0.4908], ["Te", "4b", 0.25, 0.4224, 0.7407], ["Te", "4b", 0.25, 0.4289, 0.2448], ["O", "4a", 0, 0, 0.1331], ["O", "4b", 0.25, 0.3665, 0.4991], ["O", "4b", 0.25, 0.4811, 0.9738], ["O", "8c", 0.0023, 0.3435, 0.8109], ["O", "8c", 0.0073, 0.1449, 0.6879]], "relaxed_in": "r²SCAN", "before_relaxation": {"source": "a measured one from the Crystallography Open Database", "space_group": "Ama2", "cell": {"a": 5.487, "b": 15.412, "c": 7.207}, "sites": [["Ba", "4b", 0.25, 0.2085, 0], ["Cu", "4b", 0.25, 0.1294, 0.4895], ["Te", "4b", 0.25, 0.4224, 0.7403], ["Te", "4b", 0.25, 0.4286, 0.2476], ["O", "4a", 0, 0, 0.1294], ["O", "4b", 0.25, 0.3659, 0.4989], ["O", "4b", 0.25, 0.4823, 0.9717], ["O", "8c", 0.004, 0.3429, 0.8105], ["O", "8c", 0.0072, 0.1436, 0.6883]]}}, "values": {"formation_energy_eV_per_atom": -1.537, "energy_above_hull_meV_per_atom": 0, "cohesive_energy_eV_per_atom": 4.3, "band_gap_eV": 1.68, "gap_is_direct": false, "least_direct_gap_eV": 1.77, "density_g_per_cm3": 6.09, "volume_Å3_per_atom": 14.07, "magnetic_order": "antiferromagnetic", "kind_of_order_is_decided_in_this_method": true, "net_moment_μB_per_formula_unit": 0.0, "formation_energy_with_spin_orbit_eV_per_atom": -1.526, "band_gap_with_spin_orbit_eV": 1.67, "dimensions_of_bonding": 3, "is_polar": true, "nearest_neighbours_Å": {"Te–O": 1.87, "Cu–O": 1.94, "Ba–O": 2.77}, "neighbours": {"Ba": "10 O at 2.77 to 3.00 Å [2 more O at 3.67 Å]", "Cu": "5 O (2 at 1.94, 2 at 1.96 and 1 at 2.35 Å) [CuO₅ square pyramid]", "Te1": "6 O at 1.90 to 1.99 Å [TeO₆ octahedron, angles 86 to 94°]", "Te2": "4 O (2 at 1.87, 1 at 2.08 and 1 at 2.12 Å)", "O1": "2 Te at 1.99 Å (134° apart)", "O2": "2 Te at 1.95 and 2.08 Å (126° apart) and 2 Ba at 2.99 Å", "O3": "2 Te at 1.92 and 2.12 Å (129° apart) and 1 Cu at 2.35 Å", "O4 and O5": "1 Te at 1.87 to 1.90 Å, 1 Cu at 1.94 to 1.96 Å (Te–O–Cu 124 to 128°) and 2 Ba at 2.77 to 3.00 Å"}, "shortest_distances_of_other_pairs_Å": {"Ba–Cu": 3.7}, "lowest_mixture_of_other_formulas": [{"formula": "BaTe2O6", "space_group": "Cmcm", "share_of_atoms": 0.818, "formation_energy_eV_per_atom": -1.68, "structure_is_from": "the Materials Project"}, {"formula": "CuO", "space_group": "C2/c", "share_of_atoms": 0.182, "formation_energy_eV_per_atom": -0.771, "structure_is_from": "the Materials Project"}], "energy_above_that_mixture_meV_per_atom": -22}, "measured": ["Measured at an unlisted temperature: a = 5.487 Å, b = 15.412 Å and c = 7.207 Å (Zeitschrift für Naturforschung B 51, 465, 1996; COD 2002766). The relaxed volume is 1.6% larger. In the measured cell, the relaxed fractional coordinates put every atom within 0.04 Å of its measured place.", "Measured: volume 13.85 Å³/atom (diffraction)."], "notes_on_the_results": {"notes": ["Through its 10 O, Ba shares edges with 4 Ba, 4 Cu and 6 Te, and corners with 2 Ba. Through its 5 O, Cu shares edges with 4 Ba, and corners with 6 Te. Through its 6 O, Te1 shares edges with 3 Ba, and corners with 3 Cu and 4 Te (Te–O–Te 126 to 134°). Through its 4 O, Te2 shares edges with 3 Ba, and corners with 3 Cu and 2 Te (Te–O–Te 126 to 129°).", "The relaxed crystal is itself among the listed phases, one from the Materials Project, and the Materials Project or the COD lists a sample in its space group.", "Without a U, the gap in r²SCAN of a compound with moments on an open d shell can be several times too narrow."]}, "run_times": {"relaxation_and_ground_state": ["The learned potential PET-MAD, first guess at the structure, which DFT may not use (22 atoms): 11 s on 4 vCPUs (Intel Xeon).", "Our DFT code, r²SCAN single point, 6 runs (22 atoms): from 14 s (36 k-points, light settings) to 35 s (36 k-points, spin-polarised) on 4 vCPUs (AMD EPYC), summing to 2.7 min.", "Our DFT code, r²SCAN single point, 8 runs (spin-polarised): from 15 s (44 atoms, 18 k-points, light settings) to 53 s (44 atoms, 60 k-points) on 16 vCPUs (AMD EPYC), summing to 3.4 min.", "Our DFT code, r²SCAN relaxation (22 atoms, 36 k-points, spin-polarised, 9 steps): 24 s on 16 vCPUs (AMD EPYC).", "Our DFT code, r²SCAN single point with band energies, 3 runs (44 atoms, spin-polarised): from 28 s (12 k-points, bands at 10 k-points) to 1.9 min (60 k-points, bands at 46 k-points) on 16 vCPUs (AMD EPYC), summing to 3.8 min.", "Our DFT code, r²SCAN+SOC single point with band energies (44 atoms, 12 k-points, bands at 10 k-points): 7.2 min on 16 vCPUs (AMD EPYC).", "Together these used 4.1 vCPU-hours."]}}